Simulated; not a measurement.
{"formula": "TiVInC", "space_group": "P-6m2", "property": "optical response and colour of a metal", "method": {"name": "r²SCAN", "program": "dft", "known_error": "In our tests on 21 metals, its reflectance near 633 nm missed the measured one by 4 percentage points in the median, but by 19 to 28 in copper, TiN and AuAl₂, and in an earlier test by 38 in VN."}, "notes": ["The spectrum is that of independent particles, without local fields or spin–orbit coupling. The free electrons' damping isn't calculated, but taken as 0.1 eV. The transitions between bands are smeared by 0.1 eV, and their lifetimes, which would smooth peaks and dips, are left out.", "A reflectance is a flat surface's at normal incidence, and the colour is that of its mirror reflection in daylight. They and ε are means over polarisations. The film is free-standing and has that mean ε, and the sunlight is AM1.5G. The sphere is far smaller than the wavelength, and a value for a range is a mean over photon energy. The dip is the lowest clear local minimum from 390 to 750 nm, and its place is only rough.", "These are the figures of the magnetic order that is given, and can change much with that order. The plasma energy and colour can be far off if the moments are false.", "The lowest plasmon is taken as the first energy at which ε₁ rises through zero with an ε₂ under 2, or under 5 if that zero is sharp. The strongest peak of energy loss can lie far higher. Over 8 eV ε₁ often grazes zero, so the plasmon can be many eV wide, and another zero could have counted. Its energy hasn't been tested against measurement.", "The remaining notes are on the crystal's structure and ground state.", "r²SCAN can give a metal moments that are too large, or that the real one lacks, and can choose the wrong order."], "structure": {"cell": {"a": 3.077, "c": 13.802}, "sites": [["Ti", "2g", 0, 0, 0.3239], ["V", "2h", "1/3", "2/3", 0.1681], ["In", "1a", 0, 0, 0], ["In", "1d", "1/3", "2/3", 0.5], ["C", "2i", "2/3", "1/3", 0.2427]], "relaxed_in": "r²SCAN", "starting_structure": "a calculated one from the Open Quantum Materials Database"}, "values": {"unscreened_plasma_energy_of_free_electrons_eV": 2.67, "least_unscreened_plasma_energy_over_polarisations_eV": 1.86, "polarisation_of_plasmon_and_onset": "across c", "lowest_plasmon_eV": 15.46, "interband_onset_eV": null, "reflectance_percent": {"450 nm": 49, "550 nm": 51, "633 nm": 48, "650 nm": 49}, "permittivity_at_633_nm": {"ε1": 6.6, "ε2": 18}, "dip_in_reflectance": {"wavelength_nm": 620, "reflectance_percent": 48}, "interband_ε2": {"0.5 eV": 39, "0.75 eV": 34, "1 eV": 32, "1.25 eV": 27, "1.5 eV": 27, "2 eV": 18, "3 eV": 14, "5 eV": 13}, "colour_CIELAB": {"L*": 76, "a*": -3, "b*": 1, "C*": 3}, "sunlight_absorbed_by_an_opaque_piece_percent": 47, "daylight_through_a_10_nm_film_percent": 22, "width_of_hyperbolic_range_eV": 0.0, "absorption_of_a_small_sphere_in_water_um2_per_um3": {"400 to 700 nm": 13, "700 to 1350 nm": 4.5}, "mean_interband_ε2_from_800_to_2500_nm": 31}, "ground_state": {"method": "r²SCAN", "program": "dft", "energy_above_hull_meV_per_atom": 7, "magnetic_order": "antiferromagnetic"}, "notes_on_the_results": {"notes": ["The free electrons' plasma energy is 2.67 eV (3.0 across c and 1.9 along c). The plasmon is given for light polarised across c, where the crystal conducts best. That polarisation's ε₁ first rises through zero at 0.48 eV, but with an ε₂ of 47 that is too damped to count as a plasmon. The lowest zero that is sharp, or has little loss, is the plasmon at 15.46 eV.", "Up to 8 eV, the mean ε₂ of the transitions between bands has a local peak of 16 at 4.4 eV. For light polarised across c, the ε₂ of the transitions between bands is already over 1 at 0.3 eV, the lowest energy that is looked at, so no onset is given. A clear window, in which it stays under 1 just above the plasmon, is looked for only where the plasmon lies under 5 eV.", "The absorption of a small sphere of it in water has no strong, clear peak between 0.5 and 5 eV, but rises to 42 μm² per μm³ by 5 eV. The sphere's plasmon needs ε₁ near −3.5 and a small ε₂.", "From 4.31 eV to 4.94 eV, ε₁ is negative for one polarisation and positive for another, and that is the widest of several such stretches. But to count as hyperbolic it has to be larger in size than ε₂ in both, and no such range is 0.05 eV wide. Within that stretch it comes nearest at 4.65 eV, where ε is −3.1 + 14i across c and 4.1 + 18i along c."]}, "run_times": {"this_property": ["r²SCAN single point with independent-particle optics (8 atoms, 1,024 k-points, 99 bands, k·p interpolation between the k-points, spin-polarised): 41 s on 16 vCPUs (AMD EPYC)."]}}